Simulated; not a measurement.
{"formula": "Li2MoO3", "space_group": "C2/m", "property": "relaxed structure and formation energy", "method": {"name": "r²SCAN+U (U = 2.7 eV on Mo)", "program": "our DFT code", "known_error": "On oxides and halides with a U in our tests, it missed measured formation enthalpies by 0.03 eV per atom and volumes by 1% on average. Its competing phases and elements may have used any of our builds. Put on one zero, their energies agreed within 0.13 meV per atom in nine of ten, but about one magnetic run in fifty ended in another state."}, "notes": ["A learned potential took the relaxation's first steps, and DFT finished it. No distortion of lower symmetry was looked for, except any that an order of spins or orbitals brings, so the crystal may be unstable against one.", "The hull is built from a list of measured and predicted phases of these elements, in the same method. Most of those were relaxed by a learned potential and then loosely by DFT, which in a few left the potential's cell as it was.", "The energies of the metals with a U, and of O₂, F₂ and Cl₂, each have a shift that is fitted to measured formation enthalpies.", "A label such as Li1 counts that element's sites, in the structure's order.", "The formation energy is relative to bcc Li, Mo's fitted energy and O₂'s fitted energy.", "In r²SCAN+U, our DFT code puts Mo₂O₃, of which our lists have no measured sample, 0.2 eV per Mo below a mixture of Mo and MoO₂, with the metal at its fitted energy. VASP, whose U acts on other orbitals, puts it 0.1 eV above. So the energy of a reaction in which trivalent Mo changes its valence is unsure by a few tenths of an eV per Mo, which can bear on the energy above the hull.", "Its gap is called direct or indirect in the zone of the magnetic cell, which is twice as large as the crystal's primitive cell and folds its bands.", "The gap in r²SCAN+U may be too narrow, but a U on Mo or W can also open a gap in a crystal that is really a metal.", "r²SCAN+U can choose the wrong magnetic order, or give one to a crystal that really has none."], "caution": "Some of these results are doubtful; see the notes after them.", "values": {"formation_energy_eV_per_atom": -2.157, "energy_above_hull_meV_per_atom": 11, "band_gap_eV": 1.42, "gap_is_direct": true, "least_direct_gap_eV": 1.42, "density_g_per_cm3": 4.67, "volume_Å3_per_atom": 9.35, "magnetic_order": "antiferromagnetic", "kind_of_order_is_decided_in_this_method": true, "net_moment_μB_per_formula_unit": 0.0, "dimensions_of_bonding": 3, "is_polar": false, "nearest_neighbours_Å": {"Mo–O": 1.98, "Li–O": 2.12}, "neighbours": {"Li1": "6 O (2 at 2.15 and 4 at 2.16 Å) [LiO₆ octahedron, angles 87 to 93°]", "Li2": "6 O at 2.12 Å [LiO₆ octahedron, angles 87 to 93°]", "Li3": "6 O at 2.14 Å [LiO₆ octahedron, angles 85 to 99°]", "Mo": "6 O (2 at 1.98, 2 at 2.06 and 2 at 2.12 Å) [MoO₆ octahedron, angles 82 to 94°]", "O1": "2 Mo at 2.06 Å and 4 Li (1 at 2.12, 2 at 2.14 and 1 at 2.15 Å)", "O2": "2 Mo at 1.98 and 2.12 Å and 4 Li (1 at 2.12, 2 at 2.14 and 1 at 2.16 Å)"}, "shortest_distances_of_other_pairs_Å": {"Li–Li": 2.78, "Li–Mo": 2.89, "Mo–Mo": 2.9}, "lowest_mixture_of_other_formulas": [{"formula": "Li4MoO5", "space_group": "C2/c", "share_of_atoms": 0.556, "formation_energy_eV_per_atom": -2.256, "structure_is_from": "OQMD"}, {"formula": "LiMoO2", "space_group": "R-3m", "share_of_atoms": 0.444, "formation_energy_eV_per_atom": -2.058, "structure_is_from": "the Materials Project"}], "energy_above_that_mixture_meV_per_atom": 11}, "measured": ["Measured on Li2MoO3 (α, cubic, Fm-3m): density 4.89 g/cm³ (X-ray density, X-ray diffraction)."], "structure": {"cell": {"a": 5.159, "b": 8.881, "c": 5.217, "beta": 110.19}, "sites": [["Li", "2a", 0, 0, 0], ["Li", "2d", 0, 0.5, 0.5], ["Li", "4g", 0, 0.3437, 0], ["Mo", "4h", 0, 0.1751, 0.5], ["O", "4i", 0.2283, 0, 0.725], ["O", "8j", 0.2448, 0.3264, 0.744]], "relaxed_in": "r²SCAN+U (U = 2.7 eV on Mo)", "before_relaxation": {"source": "a calculated one from the Materials Project", "space_group": "P-1", "cell": {"a": 4.931, "b": 4.936, "c": 5.212, "alpha": 82.14, "beta": 71.19, "gamma": 62.86}, "sites": [["Li", "1a", 0, 0, 0], ["Li", "1f", 0.5, 0, 0.5], ["Li", "2i", 0.1409, 0.6922, 0.5121], ["Mo", "2i", 0.3574, 0.3613, 0.9967], ["O", "2i", 0.0642, 0.3565, 0.7712], ["O", "2i", 0.2757, 0.9939, 0.2237], ["O", "2i", 0.4121, 0.6769, 0.7328]]}}, "notes_on_the_results": {"notes": ["The crystal's relaxation began in space group P-1 with 12 atoms in the primitive cell, and ended within 0.03 Å of the higher symmetry of space group C2/m.", "Through their 6 O, Li1 and Li3 each share edges with 8 Li and 4 Mo, and corners with 2 Li (Li–O–Li 173 to 178°) and 4 Mo. Through its 6 O, Li2 shares edges with 6 Li and 6 Mo, and corners with 6 Li (Li–O–Li 173 to 178°). Through its 6 O, Mo shares edges with 9 Li and 3 Mo, and corners with 6 Li.", "The Li₄MoO₅ in the mixture lies 11 meV per atom below a measured form, which is in space group P-1 (COD 1535531).", "Another structure of this formula, one from the Materials Project in space group P-1, lies 4 meV per atom above the crystal, which counts as a tie, and has nearly the same volume.", "Occupations of the d shells' natural orbitals, out of 1 for each spin, with U = 2.7 eV on Mo: Mo, majority 0.97, 0.96, 0.38, 0.33, 0.29 and minority 0.34, 0.32, 0.23, 0.20 × 2.", "The electrons with a U may settle in several states, and this is the lowest that a search found in this cell.", "A U works against bonds between atoms of Mo or W, and favours moments in their place. In our tests the U stretched the Mo–Mo pairs of four halides 0.6 to 0.7 Å beyond their measured lengths, which r²SCAN alone missed by 0.2 to 0.3. It stretched two other crystals' by 0.2, and left several as they were. In this crystal, atoms of Mo or W have moments, and their polyhedra share edges or faces. Not all such neighbours really bond. But if these do, their moments, their couplings and the gap may be false, and a form with shorter bonds may be more stable. An oxide may also seem much more stable than it is: of 36 with such moments, the U lowered the energy above the hull in 28, and by over 100 meV per atom in 11."]}, "run_times": {"relaxation_and_ground_state": ["The learned potential PET-MAD, first guess at the structure, which DFT may not use (12 atoms): 17 s on 4 vCPUs (Intel Xeon).", "Our DFT code, r²SCAN+U single point, 10 runs (12 atoms, 100 k-points): from 16 s (light settings) to 68 s (spin-polarised) on 4 vCPUs (Intel Xeon), summing to 5.4 min.", "Our DFT code, r²SCAN+U single point, 15 runs (spin-polarised, light settings): from 4 s (24 atoms, 32 k-points) to 23 s (24 atoms, 60 k-points) on 16 vCPUs, summing to 3.1 min.", "Our DFT code, r²SCAN+U search for the lowest filling of the orbitals, 3 runs (spin-polarised, light settings): from 17 s (24 atoms, 18 k-points) to 7.8 min (12 atoms, 3×3×3 k-mesh) on 4 vCPUs (Intel Xeon), summing to 9.5 min.", "Our DFT code, r²SCAN+U relaxation, 12 runs: from 6 s (12 atoms, 180 k-points, 2 steps) to 48 s (12 atoms, 100 k-points, spin-polarised, 6 steps) on 16 vCPUs, summing to 5.4 min.", "Our DFT code, r²SCAN+U single point with band energies, 2 runs (24 atoms, 192 k-points, spin-polarised): 22 s (bands at 133 k-points) and 29 s (bands at 14 k-points) on 16 vCPUs.", "Together these used 3.5 vCPU-hours."]}}